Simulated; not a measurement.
{"formula": "MgCrON", "space_group": "P4/mmm", "property": "magnetic moments under pressure", "method": {"name": "r²SCAN, from cells of slightly less and more volume with the shape and atoms relaxed, at 0 K", "program": "dft", "known_error": "In our tests of r²SCAN on three strongly magnetic metals, the net moment's fall with pressure was within 12% of the measured one in two of them, but three times too small in YFe₂, and in 29 crystals whose d ln m/d ln V was 1 or more, another meta-GGA found no magnetic order in half, and typically differed by a factor of two in the rest."}, "notes": ["The remaining notes are on the crystal's structure and ground state.", "r²SCAN can give a metal moments that are too large, or that the real one lacks, and can choose the wrong order."], "caution": "The crystal's structure or ground state is in some doubt; see the notes after the results.", "structure": {"cell": {"a": 3.017, "c": 4.058}, "sites": [["Mg", "1a", 0, 0, 0], ["Cr", "1d", 0.5, 0.5, 0.5], ["O", "1b", 0, 0, 0.5], ["N", "1c", 0.5, 0.5, 0]], "relaxed_in": "r²SCAN", "starting_structure": "a calculated one from the Open Quantum Materials Database"}, "values": {"log_moment_slope_with_log_volume": 0.48, "hydrostatic_bulk_modulus_GPa": 200}, "ground_state": {"method": "r²SCAN", "program": "dft", "energy_above_hull_meV_per_atom": 419, "magnetic_order": "antiferromagnetic"}, "notes_on_the_results": {"notes": ["With 2% less and more volume (steps of 0.02 in ln V), and the shape and atoms relaxed, in the same magnetic order, the pressure changes by +4.18 and −3.83 GPa, which is a bulk modulus of 200 GPa. Each 1% of volume changes a by 0.37% and c by 0.26%.", "The integral of the spin density's size, which is 0.72 μB per atom, changes by −0.96% when squeezed and by +0.96% when stretched, so d ln m/d ln V is 0.48.", "The remaining notes are on the crystal's structure and ground state.", "Without a U, r²SCAN may turn an insulating nitride with moments into a metal: in our tests HSE06 opened a gap of over 0.3 eV in 12 of 40 such metals."]}, "run_times": {"this_property": ["r²SCAN relaxation in a fixed cell, 5 runs (8 atoms, 1,152 k-points, spin-polarised, 1 step): 7 to 9 s each on 16 vCPUs (AMD EPYC), summing to 40 s."]}}